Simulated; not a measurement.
{"formula": "Ca3ZrSi2O9", "space_group": "P2_1/c", "property": "point defect", "of": {"defect": "Si vacancy", "site": ["Si", "4e", 0.1674, 0.6234, 0.6833]}, "method": {"name": "r²SCAN supercell at one k-point, searched from several starting structures in PBEsol, corrected for its size, and set against HSE06's band edges", "program": "VASP 6.6.1, with our DFT code for the band edges and the permittivity, and pydefect 0.10.1 for the correction"}, "notes": ["Only the nearest neighbours are listed, so longer bonds may be left out.", "The remaining notes are on the crystal's structure and ground state.", "The gap in r²SCAN is typically 20 to 30% too narrow, by our tests."], "caution": "Some of these results are doubtful; see the notes after them.", "values": {"stable_charges": null, "transition_levels": null, "formation_energy_with_fermi_level_at_valence_band_top_eV": null, "formation_energy_with_fermi_level_in_mid_gap_eV": null}, "structure": {"cell": {"a": 7.374, "b": 10.181, "c": 10.425, "beta": 91.09}, "sites": [["Ca", "4e", 0.1183, 0.1721, 0.0883], ["Ca", "4e", 0.3646, 0.0788, 0.3871], ["Ca", "4e", 0.3732, 0.6955, 0.4003], ["Zr", "4e", 0.1228, 0.5643, 0.1149], ["Si", "4e", 0.1674, 0.6234, 0.6833], ["Si", "4e", 0.4017, 0.1352, 0.809], ["O", "4e", 0.0856, 0.0047, 0.2532], ["O", "4e", 0.095, 0.111, 0.511], ["O", "4e", 0.1063, 0.7363, 0.2436], ["O", "4e", 0.1418, 0.6191, 0.5308], ["O", "4e", 0.3061, 0.5002, 0.2631], ["O", "4e", 0.3425, 0.6083, 0.0154], ["O", "4e", 0.3557, 0.235, 0.2246], ["O", "4e", 0.3792, 0.1679, 0.9585], ["O", "4e", 0.3834, 0.6063, 0.7265]], "relaxed_in": "r²SCAN", "starting_structure": "a measured one from the Crystallography Open Database"}, "ground_state": {"method": "r²SCAN", "program": "our DFT code", "energy_above_hull_meV_per_atom": 0, "magnetic_order": "none"}, "notes_on_the_results": {"notes": ["Charges from +4 to −4 were calculated, in a supercell of 120 atoms whose images lie 12.6 Å apart. There, at one mean-value k-point, away from Γ, VASP relaxed 74 defect structures with PBEsol, and then, with r²SCAN, the best at each charge that the defect held. A relaxation stops, often at its first step in the second functional, once it is predicted to gain under 4 meV more in the first or 8 meV in the second, and that gain is counted. One that runs out of steps may have up to 50 meV left. The size correction (after Kumagai and Oba) uses a static permittivity of 10.1 to 12.6 by axis. Of two sites it is on the one that is lowest at a charge of −4, by 1.41 eV in PBEsol. Its other charges were started only there, and on another site its levels may differ.", "The band edges are HSE06's, by our DFT code, 6.3 eV apart. Aligned by the mean electrostatic potential, HSE06's valence-band top lies 0.77 eV below r²SCAN's, and its conduction-band bottom 0.36 eV above r²SCAN's, whose gap is 5.21 eV with the supercell's settings. Unless it is said below, a deep level stays put while those edges move, so its depth changes by that edge's shift.", "The defect's levels aren't settled, since at a charge of +3 and −2 a run didn't finish or didn't settle.", "The study goes on without counting those runs of the defect, so none of the numbers below is settled. That leaves no calculated state at a charge of +3, though one there may be stable. It may lie far lower, so any formation energy below may be far too high, and any charge beyond those that were calculated is a guess. As the Fermi level rises through the gap, the defect's charge goes from +2 to +1, then 0, then −2, then −4. (+2/+1) lies 1.24 eV above the valence-band top and 5.10 eV below the conduction-band bottom. (+1/0) lies 1.84 eV above the valence-band top and 4.49 eV below the conduction-band bottom. (0/−2) lies 2.49 eV above the valence-band top and 3.84 eV below the conduction-band bottom. It takes more than one electron at once (negative U), and there the charge −1 lies 0.24 eV higher. (−2/−4) lies 3.47 eV above the valence-band top and 2.86 eV below the conduction-band bottom. It takes more than one electron at once, but there the charge −3 lies 0.02 eV higher, so near that a negative U isn't shown.", "At a charge of −4, one Ca atom nearby moves 1.6 Å towards the site, and then has 5 O at 2.14 to 2.57 Å. At a charge of −2, one O atom nearby moves 1.2 Å, and then has 1 O at 1.49 Å, while 3 other O atoms move 0.6 to 1.1 Å. At a charge of 0, one O atom nearby moves 1.6 Å, into the empty site, and then has 2 O at 1.42 to 1.49 Å. At a charge of +1, with one unpaired electron and 89% of the atoms' spin on three O, one O atom nearby moves 1.5 Å, into the empty site, and then has 2 O at 1.33 to 1.40 Å. At a charge of +2, one O atom nearby moves 2.1 Å, into the empty site, and then has 2 O at 1.41 to 1.59 Å, while one other O atom moves 1.5 Å, and 4 atoms have between them formed 2 O–O bonds of 1.38 to 1.41 Å.", "Formation energy, not settled: 3.78 eV with the Fermi level in mid-gap (2.04 eV at the valence-band top and −8.27 eV at the conduction-band bottom), under the conditions of growth that favour the defect most, with a chemical potential, counted from the element at 0 K, of −7.51 eV for Si, in equilibrium with O₂ gas at 1000 K and 1 bar, solid Ca₂SiO₄ from the Materials Project and solid Ca₂Zr₇O₁₆ (structure by analogy). Under the conditions that favour it least, it costs 7.47 eV more. Where the energy is below zero, the defect would form until it had moved the Fermi level.", "At a charge of −4 the defect can capture a hole from the valence-band top, which frees 3.46 eV. Its luminescence isn't settled, since its levels aren't, so these numbers are only for information. The atoms then move, by 12.8 amu^½ Å in mass-weighted distance, and give 1.34 eV to phonons, so the emission peaks at 2.12 eV. Of that relaxation, 0.39 eV is the correction for the cell's size, mostly for the ions' polarisation beyond it. The motion and its forces are only those within the cell. By the forces that set off that motion, the phonons' mean energy is 45 meV, and so the Huang–Rhys factor is 30. That makes the band 0.58 eV wide at half its height in the cold, and 0.69 eV at 300 K. The two states' parabolas cross 0.84 eV up, which is the classical barrier to capture without light. Any error in HSE06's gap passes into these energies. This capture is at the level (−3/−4), 3.46 eV above the valence-band top and 2.88 eV below the conduction-band bottom. That isn't among the levels above, since the state at a charge of −3 misses being stable by 0.02 eV where it comes nearest. In that state, with one unpaired electron and 91% of the atoms' spin on two O, one O atom nearby moves 1.2 Å away from the site, and then has 1 Si at 1.61 Å and 1 Ca at 2.30 Å, while 2 other O atoms move 0.8 to 0.9 Å.", "At a charge of +4 and −2 at least one starting structure didn't settle, or rearranged the whole cell, and is left out. At a charge of −2 or above, the vacancy's holes can bond the anions around it in many ways. So further starting structures brought those anions together, or moved one towards the empty site. The most promising new structures, if any, were also relaxed in r²SCAN, and count where it finds them clearly lower. A still lower one isn't ruled out."], "on_the_method": {"known_error": "This sort of defect wasn't checked systematically, but donors' levels deeper than 0.1 eV were 0.4 eV from measured ones on average, and anion vacancies' 0.6 eV; formation energies were 0.5 eV off for Schottky and Frenkel pairs, nearly all in halides, and a like calculation of neutral oxygen vacancies was 0.8 eV off."}}, "run_times": {"this_property": ["Our DFT code, r²SCAN single point (60 atoms, 12 k-points): 11 s on 16 vCPUs (AMD EPYC).", "Our DFT code, HSE06 single point with band energies (60 atoms, 12 k-points, bands at 4 k-points): 5.7 min on 32 vCPUs (AMD EPYC).", "Our DFT code, r²SCAN single point with band energies (60 atoms, 36 k-points, bands at 4 k-points): 20 s on 16 vCPUs (AMD EPYC).", "Our DFT code, r²SCAN DFPT Γ-point phonons, permittivity and Born charges with their ground state (60 atoms, 12 k-points, further k-points of its own for the field's response): 5.7 min on 16 vCPUs (AMD EPYC).", "pydefect, finite-size charge corrections, 63 runs: 2 to 5 s each on 4 vCPUs, summing to 2.7 min.", "Its runs, timed or not, include those on the perfect crystal, and any on an element, but not those behind its hull of competing phases."]}}